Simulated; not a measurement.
{"formula": "Sc3Ag2", "space_group": "P4/mmm", "property": "magnetic ground state among collinear orders", "method": {"name": "r²SCAN", "program": "dft", "known_error": "On metals with no moment on V to Ni or in an f shell in our tests, it told rightly whether a magnet has a net moment or is an antiferromagnet in 4 of 7, gave moments to 7 of 18 that have no magnetic order, and made weak magnets' moments several times too large. Its competing phases and elements may have used any of our builds. Put on one zero, their energies agreed within 0.13 meV per atom in nine of ten, but about one magnetic run in fifty ended in another state."}, "notes": ["The moments are spins alone, and a site's is that within a sphere whose radius is about 0.4 of its atom's shortest bond.", "A label such as Sc2 counts that element's sites, in the structure's order.", "r²SCAN can give a metal moments that are too large, or that the real one lacks, and can choose the wrong order."], "caution": "Some of these results are doubtful; see the notes after them.", "structure": {"cell": {"a": 3.379, "c": 18.432}, "sites": [["Sc", "1a", 0, 0, 0], ["Sc", "1d", 0.5, 0.5, 0.5], ["Sc", "2g", 0, 0, 0.1884], ["Sc", "2g", 0, 0, 0.3774], ["Ag", "2h", 0.5, 0.5, 0.0932], ["Ag", "2h", 0.5, 0.5, 0.2842]], "relaxed_in": "r²SCAN", "starting_structure": "a calculated one from the Alexandria database"}, "values": {"magnetic_order": "antiferromagnetic", "kind_of_order_is_decided_in_this_method": true, "net_moment_μB_per_formula_unit": 0.0, "site_moments_μB": {"Sc2": [0.69, -0.69], "Sc4": [0.33, -0.33]}, "list_of_orders": [{"order": "the ground state's order (spins opposed in none of the Sc2–Sc4 pairs at 3.29 Å, none of the Sc4–Sc4 pairs at 4.50 Å and all at 13.86 Å)", "energy_meV_per_magnetic_atom": -10.1}, {"order": "parallel spins", "energy_meV_per_magnetic_atom": 0}, {"order": "spins opposed in all of the Sc4–Sc4 pairs at 4.50 Å and all at 13.86 Å (0.4 μB on only 2/3 of the Sc)", "energy_meV_per_magnetic_atom": 16.3}]}, "ground_state": {"method": "r²SCAN", "program": "dft", "energy_above_hull_meV_per_atom": 26}, "notes_on_the_results": {"notes": ["By their coarse meshes of k-points, the list's energies can be several meV off.", "Spins are parallel out to 18.20 Å, and opposed in all of the Sc2–Sc2 pairs at 18.43 Å and in all at 18.74 Å. That leaves out the Sc atoms with smaller moments. The spins form alternating (001) layers, 18.4 Å apart.", "This is the lowest state found from 15 collinear starts. The list's distances and energies, per magnetic atom, are from rougher runs with fewer k-points, on the structure relaxed from parallel spins. With the two compared states relaxed and with the full k-points, this state lies 9.3 meV per magnetic atom below parallel spins. The list leaves out further states, from +25 up. The atoms that count as magnetic here are 1/6 of the Sc."]}}